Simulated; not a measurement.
{"property": "XPS core-level shifts at a defect", "host": "In₀.₅Ga₀.₅As, with In and Ga in alternate (001) planes (the real alloy is mostly random)", "formula": "InGaAs2", "space_group": "P-4m2", "defect": "a vacancy of As", "symbol": "v_As(+1)", "charge": 1, "series": ["Core-level shifts of the host's atoms around native defects in In₀.₅Ga₀.₅As, with In and Ga in alternate (001) planes (the real alloy is mostly random)"], "method": "Every value is calculated by DFT, and not measured, in the plane-wave PAW program VASP 6.6.1. The cell has 216 sites, on a lattice from r²SCAN in our DFT code, with one mean-value k-point, a cutoff of 410 eV, a finer grid for the density than usual and the PAW files As_GW, Ga_GW and In. The Ga that gets a hole has Ga_d_GW instead, whose d shell is in the valence, both with the hole and without, but not in the relaxation or the table of atoms. The In that gets a hole has In_d instead, whose d shell is in the valence, both with the hole and without, but not in the relaxation or the table of atoms. The start is the lowest state of this charge in an earlier search of many sites, shapes and spins, in r²SCAN and HSE06. Its relaxation is in the meta-GGA r²SCAN, as a closed shell. That state's bonds, charges and core levels are used to choose at most three atoms, within 5.5 Å of the defect. On that structure, r²SCAN, the screened hybrid HSE06 and the GGA PBEsol give each one's binding energy as the difference of two total energies (ΔSCF), without and with a whole core hole. Its electron leaves the cell, the valence electrons relax, and the atoms and the other core electrons are held. The hole has no spin, and there is no spin–orbit coupling. Such an energy holds a constant of the PAW file, so only its shift is given, from a reference in the same supercell. Our own code aligns each cell with the perfect one by its far atoms' core levels, and takes out the potential of a charged defect's images, as Kumagai and Oba's point charges (Phys. Rev. B 89, 195205) in the crystal's calculated static permittivity. Bader charges are from critic2, with the smooth valence density summed in the whole density's basins, so they can differ from all-electron ones. The warm-ups start from neutral atoms' density, which in a charged cell draws a harmless warning from VASP's mixer (BRMIX).", "definitions": "A positive shift is to a higher binding energy. It's that between two peaks of one sample, with one Fermi level, in the limit of few defects. A defect that moves the Fermi level also moves all the peaks together, which isn't counted. A charged defect's own potential is counted, with no screening by free carriers or by a nearby defect of the other sign. The initial-state part is from the Kohn–Sham core level in the ground state, and the screening part is the rest, which is negative where the electrons screen the hole better than at the reference. The final state is the one that an SCF with a closed shell reached, and there are no satellites, widths or intensities. Few atoms lie beside a dilute defect, so a shift doesn't show that its peak could be seen. A small v is a vacancy.", "lab_check": "This method missed its lab check, whose mark was a mean miss of 25%. On 36 shifts of a host's atom with one or two known bonds changed, r²SCAN's mean miss was 0.63 eV, or 56% of the measured shifts' mean size (59% in HSE06 and 52% in PBEsol). Of the 34 that were measured at 0.3 eV or more, it gave 33 the right sign and 1 almost no shift, but it gave the smaller shift of Si–H in silicon the wrong sign. All are lines of O, C, Si, Ge or As, so no metal's line was checked, and none was measured at a lone defect in a bulk crystal. They are of the same bond at a surface, at an interface or in a film, where its strain, screening and charge differ. Our shift was too large in 13 of the 14 where our defect was charged (mostly O–H), and too small in 15 of the 22 where it was neutral. On 6 shifts between two forms of a guest, mostly in heavily doped or implanted samples, r²SCAN's mean miss was 2.55 eV (89%), with every sign right. Most of that miss is from two shifts in SiO₂ between forms of opposite charge, which it made about 2.5 times too large.", "known_error": "In our tests in r²SCAN, a cell about twice as large moved 35 shifts at 16 charged defects by a mean 0.02 eV (1.5% of their mean size) and at most 0.08, and 12 shifts at 6 neutral ones by a mean 0.04 eV (6%) and at most 0.15, at a deep defect in silicon. A cutoff of 600 eV with harder PAW files for the light elements moved 20 shifts by a mean 0.01 eV (0.7%). Like atoms' core levels in the perfect cells differ by up to 0.04 eV, and mostly by under 0.01, so a shift of under 0.1 eV means little. Searching 61 defects again, with three times the random moves, found a lower state at 7 of their 183 stable charges (4%).", "notes": ["Any electrons in the empty site are counted in its neighbours' Bader charges, and can be shared out unevenly among like atoms, so only their sum is reliable.", "With one k-point, atoms that should be alike beside a deep defect in silicon can differ in their places and shifts, and the most shifted of them is the one given. This host's narrow gap probably gives it the same error.", "This PAW file for As freezes the shallow 3d shell that holds the hole, which can put its shifts off, above all beside O or F. "], "lines": [{"line": "In 3d", "atom": "In1", "which": "the In whose bonds the defect changes most, or one of several such, which is on or near a site of its own, 2.1 Å from the nearest part of the defect", "neighbours_in_r²SCAN": "3 As at 2.68 to 2.75 Å and 1 In at 3.04 Å", "Bader_charge_in_r²SCAN_e": 0.49, "against": "the line of In in the perfect crystal", "note": "With the hole the far atoms feel only part of the charge that they do of a hole in the perfect crystal (75% in PBEsol). So some charge may have fallen towards that hole, or another final state may lie close by, and this shift is less sure.", "shift_eV": {"r²SCAN": 0.13, "HSE06": 0.17, "PBEsol": 0.11}, "agreement_between_methods": "The three methods agree on the sign. They span 0.06 eV, or 44% of their mean size.", "parts_in_r²SCAN_eV": {"initial_state": 0.24, "screening": -0.11}, "alignment_and_images_included_in_r²SCAN_eV": 0.11, "reference_sites_in_r²SCAN": [{"neighbours": "4 As at 2.63 Å", "Bader_charge_e": 0.71}]}, {"line": "As 3d", "atom": "As8", "which": "of the As at and around the defect, the one with the largest initial-state shift, which is on or near a site of its own, 4.0 Å from the nearest part of the defect", "neighbours_in_r²SCAN": "2 Ga at 2.41 to 2.50 Å and 2 In at 2.64 to 2.67 Å", "Bader_charge_in_r²SCAN_e": -0.68, "against": "the line of As in the perfect crystal", "shift_eV": {"r²SCAN": 0.39, "HSE06": 0.4, "PBEsol": 0.35}, "agreement_between_methods": "The three methods agree on the sign. They span 0.05 eV, or 13% of their mean size.", "parts_in_r²SCAN_eV": {"initial_state": 0.4, "screening": -0.01}, "alignment_and_images_included_in_r²SCAN_eV": 0.11, "reference_sites_in_r²SCAN": [{"neighbours": "2 Ga at 2.48 Å and 2 In at 2.63 Å", "Bader_charge_e": -0.69}]}, {"line": "Ga 2p", "atom": "Ga4", "which": "the Ga whose bonds the defect changes most, or one of several such, which is on or near a site of its own, 3.0 Å from the nearest part of the defect", "neighbours_in_r²SCAN": "3 As at 2.40 to 2.41 Å", "Bader_charge_in_r²SCAN_e": 0.61, "against": "the line of Ga in the perfect crystal", "shift_eV": {"r²SCAN": 0.64, "HSE06": 0.73, "PBEsol": 0.57}, "agreement_between_methods": "The three methods agree on the sign. They span 0.16 eV, or 25% of their mean size.", "parts_in_r²SCAN_eV": {"initial_state": 0.72, "screening": -0.08}, "alignment_and_images_included_in_r²SCAN_eV": 0.11, "reference_sites_in_r²SCAN": [{"neighbours": "4 As at 2.48 Å", "Bader_charge_e": 0.68}]}], "structure_in_r²SCAN": {"shape": "A 4-fold site of As is empty. Of the host's other atoms, these have drawn together: In–In from 4.15 to 3.04 Å.", "largest_force_eV_per_Å": 0.02, "triplet_above_the_closed_shell_at_this_structure_and_k_point_eV": 1.15, "primitive_cell_Å": ["4.1530 0.0000 0.0000", "0.0000 4.1530 0.0000", "0.0000 0.0000 5.9224"], "supercell_matrix": [[3, -3, 0], [3, 3, 0], [0, 0, 3]], "nearest_image_Å": 17.6}, "run_times": ["r²SCAN relaxation in VASP, with core levels and a triplet's single point (215 atoms): 1,720 s on 16 vCPUs (AMD EPYC).", "r²SCAN relaxation of the perfect cell in VASP, with core levels (216 atoms): 1,506 s on 16 vCPUs (AMD EPYC).", "r²SCAN single point in VASP, and its Bader charges in critic2, 2 runs (215 to 216 atoms): 931 to 966 s each on 16 vCPUs (AMD EPYC, Intel Xeon).", "r²SCAN single points without a core hole and with each, in VASP, from a semilocal warm-up, 6 runs (215 to 216 atoms): 770 to 2,804 s each on 16 vCPUs (AMD EPYC).", "HSE06 single point without a core hole, in VASP, from a semilocal warm-up, 6 runs (215 to 216 atoms): 2,165 to 3,449 s each on 16 vCPUs (AMD EPYC).", "HSE06 single point with a core hole, in VASP, from a semilocal warm-up, 6 runs (215 to 216 atoms): 2,270 to 3,454 s each on 16 vCPUs (AMD EPYC).", "PBEsol single points without a core hole and with each, in VASP, from a semilocal warm-up, 6 runs (215 to 216 atoms): 428 to 1,661 s each on 16 vCPUs (AMD EPYC, Intel Xeon).", "PBEsol single point without a core hole, in VASP, from a semilocal warm-up (216 atoms): 262 s on 16 vCPUs (AMD EPYC)."]}